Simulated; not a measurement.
{"formula": "AgScF5", "space_group": "Immm", "property": "effective masses", "method": {"name": "r²SCAN without spin–orbit coupling or phonons, as the bare bands' conductivity masses, averaged over each edge's carriers at 300 K", "program": "The DFT code and BoltzTraP2 26.3.1"}, "notes": ["A carrier's mass is the harmonic mean over directions.", "The distance to the next band is the least at one k-point, among the states within 0.1 eV of the edge.", "The moments are held in their order, which a real crystal may have lost at 300 K. Another order, even of nearly the same energy, can halve or double a heavy mass.", "Values are capped at 50 mₑ. A heavier mass is only rough, and the interpolation's noise can make it far too light.", "The remaining notes are on the crystal's structure and ground state.", "r²SCAN can choose the wrong magnetic order, or give one to a crystal that really has none."], "caution": "Some of these results are doubtful; see the notes after them.", "structure": {"cell": {"a": 3.98, "b": 6.66, "c": 8.072}, "sites": [["Ag", "2a", 0, 0, 0], ["Sc", "2c", 0.5, 0.5, 0], ["F", "2d", 0.5, 0, 0.5], ["F", "4h", 0, 0.3018, 0.5], ["F", "4i", 0, 0, 0.2506]], "relaxed_in": "r²SCAN", "starting_structure": "a calculated one from the Alexandria database"}, "values": {"electron_mass_mₑ": 13, "electron_masses_by_direction_mₑ": {"along c": 6.9, "along b": 20, "along a": 25}, "electron_density_of_states_mass_mₑ": 13, "effective_density_of_conduction_states_at_300_K_per_cm3": 1.1e+21, "distance_to_the_next_conduction_band_of_its_spin_eV": 4.37, "hole_mass_mₑ": 2.5, "hole_masses_by_direction_mₑ": {"along a": 1.1, "along b": 4.0, "along c": "over 50"}, "hole_density_of_states_mass_mₑ": 7.2, "effective_density_of_valence_states_at_300_K_per_cm3": 4.8e+20, "distance_to_the_next_valence_band_of_its_spin_eV": 0.25}, "ground_state": {"method": "r²SCAN", "program": "dft", "energy_above_hull_meV_per_atom": 66, "magnetic_order": "antiferromagnetic"}, "notes_on_the_results": {"notes": ["Holes: 1.07 mₑ along a, 4.05 along b and 40000 along c, with a harmonic mean of 2.53. Their density-of-states mass, with all bands and valleys, is 7.18 mₑ. At the edge's own wavevector, the next band of its spin lies 0.34 eV lower. Among the states within 0.1 eV of the edge, that vertical distance falls to about 0.25 eV.", "The gap of these bands, 1.03 eV, is well under HSE06's, 2.87, so their edges may be other states than the real ones, or have other shapes.", "The magnetic cell is twice as large as the crystal's primitive cell. That folds the bands, so the next band can be the same one, brought from another wavevector.", "The remaining notes are on the crystal's structure and ground state.", "Without a U, the gap in r²SCAN of a compound with moments on an open d shell can be several times too narrow."], "on_the_method": {"known_error": "We have no test on magnets or on bands as narrow as its electrons', whose masses depend strongly on the functional, and whose real carriers often hop as small polarons."}}, "run_times": {"this_property": ["r²SCAN single point with band energies, 6 runs (14 atoms, 180 k-points, spin-polarised): from 13 s (bands at 1 k-point) to 44 s (bands at 320 k-points) on 16 vCPUs (AMD EPYC), summing to 2.6 min.", "BoltzTraP2, band interpolation and Boltzmann transport (14 atoms, 6 bands, 596 irreducible k-points): 8 s on 4 vCPUs (AMD EPYC).", "Together these used 42 vCPU-minutes."]}}